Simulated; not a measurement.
{"fragment": "CN", "formula": "CN", "face": "NbSi₂(10-12)", "about": "Part of a network of reactions for the thermal atomic layer deposition of NbSi2 on itself. The slab was cut from the crystal at rev-vdW-DF2's lattice (a = 4.810, c = 6.607 Å), and is 7.6 Å thick, with its lowest 52% of atoms held and Si outermost. In rev-vdW-DF2 it had the lowest surface energy, by only 1 to 3%, of 24 endings of 6 low-index faces that aren't polar, each in its smallest cell, at chemical potentials midway between those of the film's equilibria with its two neighbouring solids. In rev-vdW-DF2's tests of this slab with Cl, CO and an adatom, a finer k-mesh than the energies' moved an energy of adsorption by up to 0.006 eV (0.5%), a wider cell (where the site was the same) by 0.01 eV (1.0%), and more held layers by 0.03 eV (2.5%), where the percentages are of those energies' mean size.", "method": "Plane-wave PAW DFT. rev-vdW-DF2 made the structures and vibrations, from starts that learned potentials proposed, and r²SCAN+rVV10, optB88-vdW and RPBE are single points on those structures. optB88-vdW is close kin to rev-vdW-DF2, so their agreement shows little, and RPBE has no dispersion, so it binds large fragments too weakly. A star marks what is adsorbed. Each fragment is alone in its cell on a clean face, where a film that grows is crowded and rough. Energies are electronic, with no zero-point energy unless they say so. The slab is Nb27Si60, with its lowest 45 atoms held, in a cell of 1.53 nm² by 22.5 Å, with a dipole correction. Its k-mesh is 2×2 shifted for structures and 3×3 shifted for energies, which are extrapolated from a Gaussian smearing of 0.2 eV. Each energy had a search for lower electronic states. rev-vdW-DF2's also tested for a magnet, and the other methods have spin only where it found one. Free molecules and solids were relaxed in rev-vdW-DF2 too, in cells and meshes of their own, and each method has one cutoff for them and the slab. Atoms count as bonded within 1.22 times the sum of their covalent radii plus 0.1 Å, and hollows of different stacking aren't told apart. Wavenumbers are with the slab held still, so by the reduced mass the stretch of a bond to one of its atoms is too low, by up to about half where that atom is much the lighter.", "search": "The learned potential PET-MAD relaxed 40 starts, which were made by docking it at random sites. It then tried 16 changes to the lowest. Another learned potential relaxed 48 more starts. DFT relaxed 3 of the proposed structures.", "known_errors": ["Against 9 binding energies of H, O and small molecules on Ru, Rh and Ir, derived from measurements, the mean absolute error was 0.33 eV (29% of the mean size) in rev-vdW-DF2, 0.49 (43%) in r²SCAN+rVV10, 0.33 (29%) in optB88-vdW and 0.29 (25%) in RPBE. In rev-vdW-DF2, all of them were too strong. RPBE's error is mostly that of NH₃ and two alkanes, which it binds too weakly or not at all. In rev-vdW-DF2, 7 differences between them of over 0.2 eV (0.61 on average) were 25% off, and 100% had the right sign. So rev-vdW-DF2 missed our pass mark (0.2 eV and 25%, with differences under 50% off and 85% right in sign). Trends between faces are barely tested. No measured case had a halogen, a precursor or a large ligand, or was on Mo or a compound.", "A random 75 early fragments were searched again, about three times as hard and from another seed. In rev-vdW-DF2 that found a state over 0.1 eV lower (3% of a mean formation energy) in 6 of them, by at most 0.8 eV. The larger ones among them had had about 50 to 65 starts on PET-MAD, where later ones have 112."], "formation_energy_eV": {"reaction": "CH4(g) + NH3(g) → CN* + 3.5 H2(g)", "rev-vdW-DF2": 1.82, "r²SCAN+rVV10": 2.22, "optB88-vdW": 1.79, "RPBE": 2.49, "range": "0.70 eV, 34% of their mean size (0.43 eV without RPBE)", "signs": "agree"}, "in_rev-vdW-DF2": {"bonded": "C to 2 Nb; N to 1 Nb and 1 Si", "bonds_to_the_slab_Å": {"C1–Nb(s)": [2.11, 2.37], "N2–Si(s)": [1.86], "N2–Nb(s)": [2.29]}, "own_bonds_Å": {"C1–N2": 1.26}, "bader_charge_e": -1.42, "bader_charges_e": {"C1": 0.15, "N2": -1.56}, "work_function_eV": {"clean": 4.98, "with_it": 4.97}, "d_band_centre_of_the_bonded_atoms_when_clean_eV": 0.62, "largest_move_of_a_slab_atom_Å": 0.19, "wavenumbers_cm-1": "282 331 407 440 480 1461", "poses_and_their_eV_above_it_on_the_structures_mesh": [["C to 2 Nb; N to 1 Nb and 1 Si", 0.0], ["C to 2 Nb; N to 1 Nb and 1 Si", 0.04], ["C to 1 Nb and 1 Si; N to 1 Si", 0.48]], "structure_Å": "C1 0.00 0.00 0.49; N2 0.02 -1.17 0.97; Nb(s) 0.14 1.46 -1.03; Nb(s) 1.53 -1.32 -0.75; Si(s) -0.85 -2.50 0.01"}, "run_times": ["a search for a fragment's poses with the learned potential PET-MAD (89 atoms): 134 s on 16 vCPUs (AMD EPYC).", "relaxations with a learned potential, and not DFT (89 atoms): 5 s on one shared H100.", "rev-vdW-DF2 relaxation of a slab, 4 runs (87 to 89 atoms): 33 to 294 s each on 16 vCPUs (AMD EPYC, Intel Xeon).", "rev-vdW-DF2 single point on a slab, with a search for lower electronic states, 3 runs (87 to 89 atoms): 16 to 177 s each on 16 vCPUs (AMD EPYC).", "r²SCAN+rVV10 single point on a slab, with a search for lower electronic states, 2 runs (87 to 89 atoms): 100 to 126 s each on 16 vCPUs (AMD EPYC).", "optB88-vdW single point on a slab, with a search for lower electronic states, 2 runs (87 to 89 atoms): 36 to 38 s each on 16 vCPUs (AMD EPYC).", "RPBE single point on a slab, with a search for lower electronic states, 2 runs (87 to 89 atoms): 31 to 48 s each on 16 vCPUs (AMD EPYC, Intel Xeon).", "rev-vdW-DF2 force constants of an adsorbate by finite differences in the DFT code (89 atoms): 153 s on 16 vCPUs (AMD EPYC)."]}